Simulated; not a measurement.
{"formula": "C6H3ClF5N", "space_group": "P-1", "property": "effective masses", "method": {"name": "r²SCAN+rVV10 without spin–orbit coupling or phonons, as the bare bands' conductivity masses, averaged over each edge's carriers at 300 K", "program": "The DFT code and BoltzTraP2 26.3.1"}, "notes": ["A carrier's mass is the harmonic mean over directions.", "The distance to the next band is the least at one k-point, among the states within 0.1 eV of the edge.", "Coordinates of k are in the reciprocal axes of the conventional cell.", "The remaining notes are on the crystal's structure and ground state.", "In a crystal of molecules, the gap in r²SCAN+rVV10 was typically 35 to 45% narrower than by G₀W₀ in our tests."], "caution": "Some of these results are doubtful; see the notes after them.", "structure": {"cell": {"a": 4.835, "b": 6.175, "c": 13.142, "alpha": 96.27, "beta": 95.37, "gamma": 99.16}, "sites": [["C", "2i", 0.0445, 0.2476, 0.0978], ["C", "2i", 0.0748, 0.9055, 0.7488], ["C", "2i", 0.1394, 0.8897, 0.8524], ["C", "2i", 0.1729, 0.2118, 0.3057], ["C", "2i", 0.2926, 0.3668, 0.1516], ["C", "2i", 0.356, 0.347, 0.255], ["H", "2i", 0.0882, 0.252, 0.4581], ["H", "2i", 0.2249, 0.0215, 0.4232], ["H", "2i", 0.4345, 0.2686, 0.4446], ["N", "2i", 0.2339, 0.1904, 0.4126], ["Cl", "2i", 0.2085, 0.7091, 0.4432], ["F", "2i", 0.0159, 0.7389, 0.0018], ["F", "2i", 0.2575, 0.0309, 0.7005], ["F", "2i", 0.3764, 1.0053, 0.9038], ["F", "2i", 0.4019, 0.5432, 0.695], ["F", "2i", 0.4732, 0.4939, 0.1039]], "relaxed_in": "r²SCAN+rVV10", "starting_structure": "a measured one from the Crystallography Open Database"}, "values": {"electron_mass_mₑ": 0.76, "electron_masses_by_direction_mₑ": {"at 21° from the normal to the bc plane": 0.63, "at 9° from [1−11]": 0.8, "at 21° from [1−1−1]": 0.88}, "electron_density_of_states_mass_mₑ": 0.74, "effective_density_of_conduction_states_at_300_K_per_cm3": 1.6e+19, "conduction_bottom_at": "Γ", "distance_to_the_next_conduction_band_eV": 0.68, "hole_mass_mₑ": 8.3, "hole_masses_by_direction_mₑ": {"at 9° from the normal to the ac plane": 5.6, "at 32° from [101]": 9.2, "at 20° from [10−1]": 13}, "hole_density_of_states_mass_mₑ": 7.9, "effective_density_of_valence_states_at_300_K_per_cm3": 5.6e+20, "valence_top_at": "zone-boundary point k = (−0.5, 0.5, 0.5)", "distance_to_the_next_valence_band_eV": 0.0}, "ground_state": {"method": "r²SCAN+rVV10", "program": "dft", "energy_above_hull_meV_per_atom": 255, "magnetic_order": "none"}, "notes_on_the_results": {"notes": ["The remaining notes are on the crystal's structure and ground state.", "Its volume ends 7% smaller than in the measured structure from which it began. The calculation leaves out thermal and zero-point expansion."], "on_the_method": {"known_error": "We have no test on crystals of molecules or on bands as narrow as its holes', whose masses depend strongly on the functional, and whose real carriers often hop as small polarons."}}, "run_times": {"this_property": ["r²SCAN+rVV10 single point with band energies, 5 runs (32 atoms, 30 k-points): from 15 s (bands at 82 k-points) to 35 s (bands at 320 k-points) on 16 vCPUs (AMD EPYC), summing to 2.1 min.", "BoltzTraP2, band interpolation and Boltzmann transport (32 atoms, 7 bands, 609 irreducible k-points): 16 s on 4 vCPUs (AMD EPYC).", "Together these used 34 vCPU-minutes."]}}